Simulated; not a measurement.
{"formula": "Sm(IO3)3", "space_group": "P2_1/c", "property": "orbital make-up of the electronic states", "method": {"name": "r²SCAN, with Löwdin's projections of the states", "program": "our DFT code", "known_error": "In our tests on 61 crystals, our DFT code and VASP agreed within 0.05 eV on a centre and 1 point on a share nine times in ten, but another choice of orbitals often changes a share by 10 to 60% of itself, and typically moves a centre by 0.1 eV, or by 0.3 for an early metal's d and 0.7 for a metal's p."}, "notes": ["Our DFT code projects the states on free atoms' orbitals, made orthogonal by Löwdin's method, and our own script averages over energy, so counts and shares are approximate.", "A shell's centre is the mean energy of the middle 80% of its filled states, over all its element's atoms, and its marks are the means around their 10% and 90% points. Its count includes its share of the bonds, so a formally empty shell has one too.", "What a shell has below the lowest energy that is counted, as in the 2s bands of N, O and F, is left out, so its count can be short.", "Energies are from the valence-band top, and states are counted down to −12 eV. A shell may have gaps between its marks, so its centre is a mean and needn't be a level. Weight in a distant band can pull a mark far out, and the centre too.", "The shares of the highest filled and the lowest empty state are means over any states that are degenerate with them. Those within 0.3 eV can differ, since a flatter band nearby can outweigh that state.", "The rest of the states lies in shells that aren't named, such as most elements' outer s, or in no orbital, as between the atoms. Most metals' empty p shells aren't projected on, so their neighbours' counts and shares take in part of that weight.", "The d shell of Sm is wide enough to take in part of the neighbours' states, so its weight in the filled states can be too high.", "These states are calculated without spin–orbit coupling, which would split I 5p.", "The remaining notes are on the crystal's structure and ground state.", "Sm is calculated as trivalent, with its 4f electrons held in the core, so their moment and levels are left out. Its PAW file is pslibrary's, regenerated with an added f projector that was set by agreement with VASP.", "Sm's empty 4f level may really lie below the conduction band, and narrow the gap.", "The gap in r²SCAN is usually too narrow, unless a real 4f level lies inside it.", "The ground state's values with spin–orbit coupling are our DFT code's without it, plus the changes that VASP finds in r²SCAN, since our DFT code can't add it with our PAW files that hold 4f electrons in the core."], "structure": {"cell": {"a": 7.205, "b": 8.596, "c": 13.499, "beta": 99.6}, "sites": [["Sm", "4e", 0.1736, 0.2433, 0.1444], ["I", "4e", 0.1692, 0.7061, 0.112], ["I", "4e", 0.2681, 0.0223, 0.8904], ["I", "4e", 0.3282, 0.544, 0.8578], ["O", "4e", 0.0224, 0.5232, 0.3873], ["O", "4e", 0.0283, 0.1691, 0.4864], ["O", "4e", 0.1478, 0.6919, 0.825], ["O", "4e", 0.1586, 0.5274, 0.1824], ["O", "4e", 0.233, 0.2086, 0.8256], ["O", "4e", 0.3207, 0.0792, 0.0205], ["O", "4e", 0.338, 0.0285, 0.2327], ["O", "4e", 0.3627, 0.6641, 0.0466], ["O", "4e", 0.4745, 0.1727, 0.6354]], "relaxed_in": "r²SCAN", "starting_structure": "a calculated one from the Materials Project"}, "values": {"filled_shells": {"Sm 5d": {"electrons_per_atom": 1.2, "centre_eV": -3.18, "lower_mark_eV": -6.6, "upper_mark_eV": -1.0}, "I 5p": {"electrons_per_atom": 2.2, "centre_eV": -4.81, "lower_mark_eV": -6.6, "upper_mark_eV": -2.3}, "O 2p": {"electrons_per_atom": 4.9, "centre_eV": -2.04, "lower_mark_eV": -5.2, "upper_mark_eV": -0.4}}, "shares_within_0.3_eV_of_the_valence_band_top_percent": {"O 2p": 88, "I 5p": 4, "the rest": 8}, "shares_within_0.3_eV_of_the_conduction_band_bottom_percent": {"I 5p": 52, "O 2p": 27, "Sm 5d": 5, "the rest": 16}, "shares_of_the_highest_filled_state_percent": {"O 2p": 80, "I 5p": 7, "Sm 5d": 1, "the rest": 12}, "shares_of_the_lowest_empty_state_percent": {"I 5p": 52, "O 2p": 25, "Sm 5d": 6, "the rest": 17}}, "ground_state": {"method": "r²SCAN", "program": "our DFT code", "energy_above_hull_meV_per_atom": 6, "magnetic_order_without_4f_moments": "none"}, "notes_on_the_results": {"notes": ["The remaining notes are on the crystal's structure and ground state.", "The crystal lies 6 meV per atom above another structure of this formula, one built by analogy with a form of PrI₃O₉, in space group P2_1/c too but with its atoms arranged differently."]}, "run_times": {"this_property": ["Our DFT code, r²SCAN single point with density of states (52 atoms, 36 k-points, 280-point k-mesh for the density of states): 5.5 min on 16 vCPUs (Intel Xeon)."]}}